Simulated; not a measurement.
{"formula": "LiInGeO4", "space_group": "Pnma", "property": "lattice thermal conductivity", "of": {"temperature_K": 300}, "method": {"name": "the phonons' Boltzmann equation with three-phonon, four-phonon and isotope scattering, and wave-like tunnelling between branches, on forces from r²SCAN", "program": "The DFT code, phono3py 4.13 and FourPhonon 1.3, with our own scripts for the force constants", "known_error": "In our test of r²SCAN near 300 K on 7 crystals with such strongly damped phonons, it was typically a factor of 1.4 from the measured value, and mostly too low."}, "notes": ["The crystal is taken as perfectly ordered, and any mixing of its elements on one kind of site, as in a solid solution, would usually lower the conductivity, and greatly if their masses differ widely.", "The conductivity is a mean over directions, for the perfect lattice as it is at 0 K, whether or not that survives to this temperature.", "The force constants were fitted to the forces in 50 randomly displaced supercells, with Born charges found by perturbation theory with r²SCAN.", "The strongest bonds set the cubic forces' share, which says little of a loosely held atom.", "The carriers' medians are weighted by the heat that each mode carries, and that of the free path needn't be the product of the other two. These medians follow whichever modes still carry the heat, so more scattering can raise them.", "Branches are counted from the lowest at each wavevector.", "The phonons' mesh has 189 wavevectors, and a listed mode's share of the heat is that of all its equivalent wavevectors together. The modes nearest Γ also stand for the longer waves that the mesh misses, so their shares, and those of the lowest frequencies, depend on the mesh.", "Tunnelling between branches is in the conductivity, and is left out of the shares of the heat and of the medians.", "An element's sites are numbered in the order in which the structure lists them.", "Wavevectors q are in the reciprocal axes of the conventional cell.", "The remaining notes are on the crystal's structure and ground state.", "The gap in r²SCAN is typically 20 to 30% too narrow, by our tests."], "caution": "Some of these results are doubtful; see the notes after them.", "structure": {"cell": {"a": 10.738, "b": 6.088, "c": 4.999}, "sites": [["Li", "4a", 0, 0, 0], ["In", "4c", 0.2282, 0.25, 0.4912], ["Ge", "4c", 0.4135, 0.25, 0.9395], ["O", "4c", 0.0599, 0.25, 0.712], ["O", "4c", 0.4064, 0.25, 0.2847], ["O", "8d", 0.166, 0.5317, 0.2721]], "relaxed_in": "r²SCAN", "starting_structure": "a calculated one from the Materials Project"}, "values": {"conductivity_W_per_m_K": 3.2, "conductivity_by_axis_W_per_m_K": {"a": 2.5, "b": 3.8, "c": 3.4}, "isotopically_pure_conductivity_W_per_m_K": 3.2, "conductivity_in_100_nm_grains_W_per_m_K": 2.4, "conductivity_by_axis_within_one_100_nm_grain_W_per_m_K": {"a": 1.9, "b": 2.9, "c": 2.4}, "frequency_below_which_heat_is_carried_in_100_nm_grains_cm-1": {"50%": 64, "90%": 188}, "percent_of_heat_by_the_lowest_three_branches_in_100_nm_grains": 67, "lattice_thermal_diffusivity_mm2_per_s": 1.2, "isochoric_heat_capacity_MJ_per_m3_K": 2.68, "heat_carriers": {"median_free_path_nm": 27, "median_speed_km_per_s": 3.0, "median_lifetime_ps": 8.8, "percent_of_heat_capacity_that_carries_half_the_heat": 0.6}, "frequency_below_which_heat_is_carried_cm-1": {"50%": 53, "90%": 135}, "percent_of_heat_by_frequency_cm-1": {"0 to 50": 48, "50 to 100": 37, "100 to 150": 6, "150 to 200": 2, "200 to 250": 1, "250 to 300": 1, "300 to 350": 1, "over 350": 4}, "percent_of_heat_by_branch": {"1": 23, "2": 42, "3": 10, "4": 5, "5": 5, "6": 2, "7 to 84": 13}, "modes_that_carry_the_most_heat": [{"branch": 2, "at": "q = (0, 1/7, 1/9)", "equivalent_wavevectors": 4, "frequency_cm-1": 39, "speed_km_per_s": 3.5, "lifetime_ps": 51, "percent_of_heat": 8.3}, {"branch": 2, "at": "q = (1/3, 0, 1/9)", "equivalent_wavevectors": 4, "frequency_cm-1": 43, "speed_km_per_s": 3.2, "lifetime_ps": 26, "percent_of_heat": 4.6}, {"branch": 2, "at": "q = (1/3, 1/7, 1/9)", "equivalent_wavevectors": 8, "frequency_cm-1": 50, "speed_km_per_s": 3.1, "lifetime_ps": 16, "percent_of_heat": 4.4}, {"branch": 2, "at": "q = (0, 1/7, 0)", "equivalent_wavevectors": 2, "frequency_cm-1": 25, "speed_km_per_s": 3.2, "lifetime_ps": 48, "percent_of_heat": 3.8}, {"branch": 1, "at": "q = (1/3, 1/7, 1/9)", "equivalent_wavevectors": 8, "frequency_cm-1": 48, "speed_km_per_s": 3.1, "lifetime_ps": 11, "percent_of_heat": 3.0}, {"branch": 2, "at": "q = (0, 0, 1/9)", "equivalent_wavevectors": 2, "frequency_cm-1": 24, "speed_km_per_s": 3.1, "lifetime_ps": 42, "percent_of_heat": 3.0}, {"branch": 3, "at": "q = (0, 1/7, 0)", "equivalent_wavevectors": 2, "frequency_cm-1": 46, "speed_km_per_s": 5.6, "lifetime_ps": 10, "percent_of_heat": 2.5}, {"branch": 1, "at": "q = (0, 1/7, 1/9)", "equivalent_wavevectors": 4, "frequency_cm-1": 34, "speed_km_per_s": 3.0, "lifetime_ps": 20, "percent_of_heat": 2.5}], "heat_capacity_weighted_anharmonic_linewidth_percent_of_frequency": 6.0, "that_linewidth_without_four_phonon_scattering_percent": 3.8, "cubic_forces_at_classical_thermal_displacements_percent_of_harmonic": 16, "four_phonon_percent_of_heat_carrying_phonons_scattering": 14, "tunnelling_percent_of_conductivity": 14}, "ground_state": {"method": "r²SCAN", "program": "dft", "energy_above_hull_meV_per_atom": 0, "magnetic_order": "none"}, "notes_on_the_results": {"notes": ["The conductivity would be 16% higher without four-phonon scattering, and unchanged in the relaxation-time approximation.", "Our own correction for the longest sound waves, which phono3py's mesh samples poorly, gives 15% of the conductivity.", "The grains' walls are taken to scatter every phonon. The conductivity in grains includes 0.44 W/(m K) of tunnelling, which was calculated again with the walls' scattering added to the modes' widths. The values by axis within one grain include tunnelling.", "Tunnelling isn't calculated again for the mean values without four-phonon scattering and with one isotope of each element, but is held at 0.44 W/(m K).", "By the fitted force constants, the lowest optical mode at Γ is 77 cm⁻¹, moving the atoms mostly along c, with 62% of its kinetic energy on In, 19% on O (14% on O3) and 18% on Ge; and the lowest mode of the waves that double the cell, at q = (1/2, 0, 0), is 47 cm⁻¹, moving the atoms mostly along b, with 45% of its kinetic energy on In, 28% on Ge and 23% on O (13% on O3). A mode can be low because its atoms are heavy, so these shares needn't show which atom is held most loosely.", "At 300 K its phonons are strongly damped. Heat then also shifts their frequencies, which is left out, and can change the value by a third or more.", "A separate calculation of its harmonic spectrum, by frozen waves, found no imaginary mode at its own wavevectors."]}, "run_times": {"this_property": ["Drawing of randomly displaced supercells: 2 s on 4 vCPUs (Intel Xeon).", "r²SCAN single point, 46 runs: from 7 s (112 atoms, 2 k-points) to 35 s (140 atoms, 6 k-points) on 16 vCPUs (AMD EPYC), summing to 10 min.", "r²SCAN single point, 8 runs: from 19 s to 22 s (both of those: 84 atoms, 2 k-points) on 4 vCPUs (AMD EPYC), summing to 2.6 min.", "r²SCAN DFPT permittivity and Born charges with their ground state (28 atoms, 36 k-points, further k-points of its own for the field's response): 25 s on 16 vCPUs (AMD EPYC).", "phono3py and FourPhonon, phonon Boltzmann transport with three-phonon scattering and randomly sampled four-phonon processes, after a fit of force constants to given forces (28 atoms, 189 three-phonon q-points): 7.0 min on 16 vCPUs (AMD EPYC).", "Together these used 5.0 vCPU-hours."]}}